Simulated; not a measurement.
{"formula": "FeGe(OH)6", "space_group": "P-1", "property": "the elastic constants, and the bulk, shear and Young's moduli", "method": {"name": "small strains, starting from the crystal as relaxed in MS2", "program": "VASP 6.6.1", "run_in": "MS2", "as_run": ["VASP strained the relaxed crystal, in MS2."], "by_quantity": ["elastic constant C₁₁, elastic constant C₁₂, elastic constant C₁₃, elastic constant C₃₃, elastic constant C₄₄, elastic constant C₆₆: MS2; in the model cell's axes, which needn't be the real crystal's"], "in_general": "The cell is strained slightly along each independent direction, its atoms are relaxed, and the elastic constants are read from the stresses, in the ground state's own method and magnetic order. The moduli are Hill's means for a dense polycrystal at 0 K. They say how a perfect crystal gives at first, and nothing of when it yields or breaks. Our DFT code, VASP or ABINIT gives the forces and stresses, and our own scripts fit the constants to them. Outside our DFT code they also relax the atoms, and they correct VASP's stress for its cutoff.", "caveats": ["The real crystal is in P4₂/n, with its H disordered. This is an ordered model of it."]}, "notes": ["VASP strained the relaxed crystal, in MS2."], "caution": "Some of these results are doubtful; see the notes after them.", "values": {"bulk_modulus_in_GPa": 105, "shear_modulus_in_GPa": 74, "Young's_modulus_in_GPa": 180}, "structure": {"cell": {"a": 7.304, "b": 7.356, "c": 7.359, "alpha": 89.94, "beta": 89.87, "gamma": 89.77}, "sites": [["Fe", "1a", 0, 0, 0], ["Fe", "1e", 0.5, 0.5, 0], ["Fe", "1f", 0.5, 0, 0.5], ["Fe", "1g", 0, 0.5, 0.5], ["Ge", "1b", 0, 0, 0.5], ["Ge", "1c", 0, 0.5, 0], ["Ge", "1d", 0.5, 0, 0], ["Ge", "1h", 0.5, 0.5, 0.5], ["O", "2i", 0.0581, 0.0692, 0.2617], ["O", "2i", 0.0682, 0.4329, 0.2405], ["O", "2i", 0.0789, 0.7583, 0.4405], ["O", "2i", 0.0817, 0.7418, 0.0511], ["O", "2i", 0.2388, 0.4366, 0.9252], ["O", "2i", 0.2421, 0.063, 0.5716], ["O", "2i", 0.2597, 0.0722, 0.9347], ["O", "2i", 0.2597, 0.4253, 0.56], ["O", "2i", 0.4186, 0.9457, 0.241], ["O", "2i", 0.4215, 0.5565, 0.2569], ["O", "2i", 0.4321, 0.7384, 0.5681], ["O", "2i", 0.4401, 0.7599, 0.9328], ["H", "2i", 0.0628, 0.2032, 0.2573], ["H", "2i", 0.0883, 0.7553, 0.3075], ["H", "2i", 0.1986, 0.4662, 0.2459], ["H", "2i", 0.209, 0.7425, 0.0081], ["H", "2i", 0.2424, 0.4434, 0.7914], ["H", "2i", 0.2429, 0.0556, 0.7054], ["H", "2i", 0.2573, 0.2911, 0.5551], ["H", "2i", 0.2576, 0.2058, 0.9435], ["H", "2i", 0.2915, 0.9891, 0.2419], ["H", "2i", 0.3015, 0.7451, 0.5355], ["H", "2i", 0.4113, 0.6895, 0.2556], ["H", "2i", 0.4371, 0.7581, 0.7992]], "relaxed_in": "MS2", "starting_structure": "one from the Crystallography Open Database (Ross et al., American Mineralogist, 1988), to which we added H by geometry"}, "notes_on_the_results": {"notes": ["Elastic constants in GPa (atoms relaxed under strains of about 1%, x along a and y in the plane of a and b): C₁₁ = 240, C₁₂ = 33.4, C₁₃ = 32.6, C₂₂ = 258, C₂₃ = 31.1, C₃₃ = 256, C₄₄ = 54.6, C₅₅ = 58.6, C₆₆ = 59.2, C₁₄ = −0.3, C₁₅ = 0.4, C₁₆ = −0.7, C₂₄ = −13.4, C₂₅ = 0.6, C₂₆ = −1.2, C₃₄ = 13.4, C₃₅ = 1.7, C₃₆ = 1.1, C₄₅ = 0.7, C₄₆ = 0.0, C₅₆ = 0.0.", "A polycrystal, by Hill's mean: bulk modulus 105 GPa, shear modulus 74.2 GPa, Young's modulus 180 GPa, Poisson's ratio 0.21.", "The constants are rough, as a strained cell's atoms didn't fully settle."], "on_the_method": {"caveats": ["The constants are rough, as a strained cell's atoms didn't fully settle."]}}, "run_times": {"this_calculation": ["The learned potential PET-OMat, finite-difference Hessian to precondition DFT's relaxation, 13 runs (56 atoms): 65 to 91 s each on 4 vCPUs (AMD EPYC), summing to 17 min.", "VASP, MS2 relaxation in a fixed cell for the elastic constants, 12 runs (56 atoms, 48 k-points): from 34 min (5 steps) to 6.8 h (25 steps) on 32 vCPUs, summing to 21 h.", "VASP, MS2 relaxation in a fixed cell for the elastic constants, unconverged (56 atoms, 48 k-points, 26 steps): 2.5 h on 32 vCPUs (AMD EPYC).", "VASP, MS2 single point for the elastic constants (56 atoms, 48 k-points): 47 min on 16 vCPUs (AMD EPYC).", "Together these used 754 vCPU-hours."]}}